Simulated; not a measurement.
{"material": "amorphous SiO₂/largely crystalline HfO₂ with an oxide layer of 75% Na and 25% Ta", "family": "dipole layers between amorphous silica and largely crystalline hafnia", "design": {"dopant": "Na", "codopant": "Ta", "share": 25}, "added_cations_1e14_per_cm2": {"Na": 5.44, "Ta": 1.81}, "method": "Learned potentials made this structure. NEP89 quenched the two films, and PET-MAD relaxed them, and then, with every mass set to 25 u, melted the middle of the stack at 5000 K, held it at 3200 K for 4.5 ps, cooled it to 1400 K in 9 ps and then to 100 K, and relaxed it. r²SCAN at 500 eV (PAW, Γ point, dipole correction) then relaxed it for up to 12 steps, towards 0.12 eV/Å. Atoms tagged 0 stayed where the potentials put them, and those tagged 2 moved as one body. The undoped stacks' and crystalline oxides' values were calculated beforehand in the DFT code, with the same PAW files. A threshold shift is the vacuum step of a blank, which is the same stack with a layer of HfO₂, less this stack's.", "check_against_measurements": "This method missed its check: for six elements, differences between mean shifts were 0.32 V off, where 0.25 was allowed and predicting no change gives 0.44. That supports a large change's direction, and not its size. The other quantities are unchecked. No measured shift was compared for Na.", "limits": "There is no silicon channel, gate metal or fixed charge, and the layer was put at the interface by hand. The potentials have no explicit long-range electrostatics. PET-MAD's energies favour large dipoles more than r²SCAN's do, so it probably exaggerates differences between layers. The slab's free faces can set its gap. The melt's height is fixed by an assumed volume for each oxide, which the added thickness mostly repeats.", "note": "This is one small glass. Its step scatters from glass to glass by 0.6 to 1.2 V, depending on the layer, so only the mean of many is a prediction. A state's shares are as the DFT code divides it among the atoms, and another division would give other shares.", "zero_of_the_shifts": "The blank only adds HfO₂ to HfO₂, which should shift nothing, yet its vacuum step lies 0.26 ± 0.05 V from that of the stack with no layer, for an unknown cause. So the zero of these shifts is unsure by about that much, and those from the blank were mostly more negative than the measured ones.", "threshold_shift_of_all_cells_V": {"mean": -1.334, "standard_error": 0.088, "cells": 127, "mean_from_the_stack_with_no_layer": -1.066}, "r2SCAN": {"vacuum_step_hafnia_less_silica_eV": 0.307, "slab_gap_eV": 3.226, "highest_filled_state_shares": {"O": 0.95, "Si": 0.0, "Hf": 0.04, "Na": 0.0, "Ta": 0.0}, "lowest_empty_state_shares": {"O": 0.36, "Si": 0.03, "Hf": 0.0, "Na": 0.01, "Ta": 0.6}, "threshold_shift_V": -1.305, "largest_force_left_eV_per_angstrom": 0.958, "dopants": {"Na": {"effective_coordination_number": 3.82, "oxygen_bond_angstrom": 2.376, "share_of_its_oxygens_on_Si": 0.67, "share_of_its_oxygens_on_Hf": 0.44}, "Ta": {"effective_coordination_number": 4.16, "oxygen_bond_angstrom": 1.881, "share_of_its_oxygens_on_Si": 0.44, "share_of_its_oxygens_on_Hf": 0.44}}, "Si_O_Si_bridges": 43, "oxygens_on_one_Si": 10, "O_O_bonds": 0}, "structure_from_the_learned_potentials": {"cell_angstrom": [10.5, 10.5, 29.0], "elements": "O O Si Si Si Si O Si O O O Si O O O O O O O O Si Si Si Si O O O O O O O Si O O O O O O Si O Si O O O Si Si Si Si O O Si Si Si O O O Si O O O O O O Si Si Si O O O O O O Hf O O O Hf O Hf O O Hf Hf O Hf O O O O Hf O Hf Hf O O O O O O O O O O O O O O O O Hf O O Hf Hf O Hf O O O O Hf Hf Hf O Hf Hf Hf Hf O O O O O O Hf O O O O Hf Hf O O Hf Na Ta Ta O Na O O O Na O Na O Na Na O O", "tags": "0100001111100111010100100100001000100110110110111110111110110001001100001121112222212221222111221122212121111112122221121212122112112221121121211111111111111111", "positions_angstrom": [[1.488, 1.186, 7.282], [3.784, 1.538, 10.174], [5.208, 3.607, 6.626], [2.001, 6.512, 8.847], [0.108, 1.765, 7.977], [2.524, 10.424, 7.056], [7.77, 2.299, 10.888], [8.161, 1.122, 11.909], [2.901, 3.21, 11.893], [3.856, 0.637, 12.644], [7.513, 1.008, 13.4], [10.142, 4.735, 8.277], [2.964, 9.984, 8.575], [10.168, 9.938, 10.166], [4.534, 9.572, 10.628], [9.772, 1.284, 12.035], [0.076, 7.246, 5.483], [8.801, 7.965, 11.054], [6.92, 10.474, 6.495], [5.35, 9.304, 13.203], [5.449, 0.636, 6.829], [6.545, 5.991, 6.768], [3.836, 4.586, 11.931], [3.738, 6.014, 6.491], [5.057, 3.62, 8.243], [6.784, 4.484, 10.443], [7.717, 6.801, 6.012], [5.443, 2.107, 6.15], [2.614, 6.814, 5.659], [1.752, 9.341, 6.125], [2.26, 7.232, 10.241], [5.653, 4.68, 9.306], [9.348, 0.839, 7.468], [1.266, 7.563, 7.851], [8.82, 4.388, 12.172], [9.539, 5.99, 7.456], [3.376, 6.123, 8.076], [2.92, 8.46, 12.429], [8.256, 3.869, 10.795], [9.103, 8.836, 6.598], [4.108, 9.53, 12.195], [0.27, 1.852, 9.583], [10.342, 3.314, 7.496], [0.522, 7.069, 12.219], [4.613, 3.692, 14.663], [9.23, 7.217, 6.412], [3.038, 1.637, 11.599], [0.144, 9.372, 14.813], [4.421, 4.949, 10.435], [9.173, 4.317, 9.518], [0.226, 0.811, 10.82], [4.172, 0.146, 9.454], [2.093, 7.178, 11.844], [5.608, 4.382, 15.743], [8.551, 6.978, 13.492], [9.949, 9.246, 13.274], [9.556, 7.807, 12.598], [7.96, 9.428, 8.692], [1.674, 0.797, 11.496], [7.706, 10.273, 11.149], [6.523, 4.466, 6.2], [3.907, 4.44, 6.064], [3.986, 0.092, 6.309], [8.634, 9.347, 10.194], [1.427, 7.761, 6.234], [8.323, 10.082, 7.266], [4.94, 4.412, 13.113], [2.749, 5.756, 12.319], [5.176, 6.732, 6.301], [1.083, 5.178, 8.887], [6.45, 5.825, 8.419], [5.37, 0.556, 8.448], [7.498, 1.877, 19.346], [7.578, 3.219, 17.706], [7.487, 4.296, 21.695], [2.298, 5.674, 19.818], [5.713, 9.683, 18.098], [9.151, 5.691, 19.836], [7.488, 8.077, 23.074], [0.492, 6.83, 21.492], [3.987, 4.302, 21.704], [5.738, 5.412, 21.978], [3.985, 8.08, 23.08], [9.313, 8.218, 19.371], [5.738, 0.168, 21.986], [0.487, 4.301, 21.704], [9.237, 1.531, 23.466], [5.729, 2.969, 19.439], [2.236, 1.536, 23.474], [3.987, 2.832, 23.098], [5.737, 1.533, 23.464], [0.532, 7.121, 19.489], [7.443, 7.059, 19.334], [5.75, 8.248, 19.601], [2.237, 9.228, 23.511], [2.237, 3.98, 23.517], [9.246, 2.988, 19.614], [3.912, 3.164, 17.705], [9.234, 3.976, 23.516], [0.49, 9.555, 21.694], [3.98, 1.582, 21.511], [5.767, 5.697, 19.807], [2.236, 6.785, 23.457], [0.502, 0.31, 17.917], [7.486, 1.578, 21.509], [9.552, 5.54, 16.054], [4.051, 5.665, 17.927], [7.428, 5.726, 17.822], [0.781, 7.834, 14.904], [5.73, 4.392, 17.883], [7.509, 0.476, 17.893], [3.975, 6.831, 21.494], [9.111, 9.726, 17.996], [0.489, 8.078, 23.079], [5.739, 9.224, 23.506], [2.237, 0.174, 21.992], [7.487, 9.551, 21.688], [2.248, 8.248, 19.724], [7.396, 8.464, 17.73], [3.986, 9.555, 21.694], [2.285, 9.622, 18.251], [0.487, 2.831, 23.098], [3.969, 1.846, 19.325], [9.238, 6.781, 23.446], [2.33, 4.431, 18.088], [9.237, 5.412, 21.978], [2.237, 5.418, 21.983], [4.053, 7.047, 19.376], [5.684, 0.433, 19.762], [5.74, 3.978, 23.517], [0.466, 5.665, 18.14], [1.209, 0.028, 15.017], [5.735, 6.784, 23.444], [0.489, 1.583, 21.511], [7.487, 2.829, 23.094], [2.25, 0.421, 19.844], [9.234, 0.446, 19.806], [9.236, 9.221, 23.504], [0.425, 3.173, 17.685], [9.176, 4.45, 18.138], [9.239, 0.168, 21.987], [3.982, 8.482, 17.822], [7.486, 6.824, 21.49], [0.46, 1.824, 19.351], [3.005, 1.455, 15.788], [0.625, 6.547, 16.292], [5.894, 0.403, 14.216], [2.014, 5.413, 16.174], [8.107, 4.839, 14.373], [5.235, 2.086, 14.543], [2.204, 2.943, 19.562], [0.858, 8.101, 17.578], [7.909, 7.582, 15.677], [3.864, 0.463, 17.797], [0.034, 1.649, 16.0], [9.429, 9.456, 15.942], [7.14, 6.33, 11.874], [0.55, 4.56, 12.549], [3.08, 3.423, 14.789], [5.978, 10.148, 15.826]]}, "structure_after_r2SCAN": {"cell_angstrom": [10.5, 10.5, 29.0], "elements": "O O Si Si Si Si O Si O O O Si O O O O O O O O Si Si Si Si O O O O O O O Si O O O O O O Si O Si O O O Si Si Si Si O O Si Si Si O O O Si O O O O O O Si Si Si O O O O O O Hf O O O Hf O Hf O O Hf Hf O Hf O O O O Hf O Hf Hf O O O O O O O O O O O O O O O O Hf O O Hf Hf O Hf O O O O Hf Hf Hf O Hf Hf Hf Hf O O O O O O Hf O O O O Hf Hf O O Hf Na Ta Ta O Na O O O Na O Na O Na Na O O", "tags": "0100001111100111010100100100001000100110110110111110111110110001001100001121112222212221222111221122212121111112122221121212122112112221121121211111111111111111", "positions_angstrom": [[1.488, 1.186, 7.282], [3.849, 1.533, 10.209], [5.208, 3.607, 6.626], [2.001, 6.512, 8.847], [0.108, 1.765, 7.977], [2.524, 10.424, 7.056], [7.842, 2.359, 10.76], [8.243, 1.209, 11.799], [3.055, 3.129, 12.051], [3.954, 0.561, 12.65], [7.537, 1.158, 13.255], [10.142, 4.735, 8.277], [2.964, 9.984, 8.575], [10.22, 9.988, 10.077], [4.569, 9.542, 10.577], [9.841, 1.38, 11.954], [0.076, 7.246, 5.483], [8.875, 7.965, 10.918], [6.92, 10.474, 6.495], [5.545, 9.304, 13.071], [5.449, 0.636, 6.829], [6.545, 5.991, 6.768], [3.838, 4.573, 11.916], [3.738, 6.014, 6.491], [5.057, 3.62, 8.243], [6.755, 4.512, 10.456], [7.717, 6.801, 6.012], [5.443, 2.107, 6.15], [2.614, 6.814, 5.659], [1.752, 9.341, 6.125], [2.308, 7.239, 10.222], [5.653, 4.68, 9.306], [9.348, 0.839, 7.468], [1.266, 7.563, 7.851], [8.72, 4.486, 12.202], [9.539, 5.99, 7.456], [3.376, 6.123, 8.076], [3.069, 8.362, 12.404], [8.25, 3.956, 10.796], [9.103, 8.836, 6.598], [4.229, 9.452, 12.158], [0.337, 1.888, 9.562], [10.342, 3.314, 7.496], [0.57, 7.112, 12.166], [4.878, 3.9, 14.636], [9.23, 7.217, 6.412], [3.102, 1.59, 11.641], [0.367, 9.79, 14.346], [4.382, 4.91, 10.402], [9.163, 4.38, 9.516], [0.302, 0.829, 10.785], [4.172, 0.146, 9.454], [2.147, 7.144, 11.822], [6.137, 4.553, 15.432], [8.633, 7.157, 13.412], [10.02, 9.4, 12.938], [9.62, 7.9, 12.435], [7.96, 9.428, 8.692], [1.763, 0.733, 11.422], [7.799, 10.324, 11.098], [6.523, 4.466, 6.2], [3.907, 4.44, 6.064], [3.986, 0.092, 6.309], [8.696, 9.377, 10.145], [1.427, 7.761, 6.234], [8.323, 10.082, 7.266], [4.984, 4.561, 13.046], [2.704, 5.691, 12.282], [5.176, 6.732, 6.301], [1.083, 5.178, 8.887], [6.45, 5.825, 8.419], [5.37, 0.556, 8.448], [8.106, 2.103, 18.91], [8.198, 3.439, 17.237], [8.062, 4.538, 21.245], [2.858, 5.885, 19.262], [6.255, 9.914, 17.755], [9.772, 5.923, 19.392], [8.063, 8.319, 22.624], [1.068, 7.072, 21.043], [4.563, 4.543, 21.255], [6.313, 5.654, 21.529], [4.561, 8.322, 22.63], [9.83, 8.453, 19.056], [6.313, 0.41, 21.537], [1.063, 4.542, 21.255], [9.812, 1.773, 23.017], [6.388, 3.198, 19.086], [2.812, 1.778, 23.024], [4.562, 3.074, 22.648], [6.313, 1.775, 23.015], [1.052, 7.336, 19.047], [8.023, 7.289, 18.897], [6.289, 8.452, 19.18], [2.813, 9.47, 23.061], [2.812, 4.222, 23.068], [9.845, 3.242, 19.174], [4.628, 3.461, 17.414], [9.809, 4.218, 23.066], [1.065, 9.796, 21.245], [4.555, 1.824, 21.062], [6.354, 5.917, 19.346], [2.811, 7.027, 23.008], [1.099, 0.623, 17.424], [8.061, 1.82, 21.059], [10.325, 5.644, 15.386], [4.687, 5.94, 17.426], [8.091, 5.96, 17.359], [1.178, 8.364, 14.532], [6.359, 4.637, 17.592], [8.074, 0.702, 17.476], [4.551, 7.072, 21.044], [9.708, 9.928, 17.653], [1.064, 8.32, 22.629], [6.315, 9.466, 23.056], [2.813, 0.416, 21.542], [8.063, 9.793, 21.238], [2.772, 8.466, 19.287], [7.958, 8.715, 17.358], [4.561, 9.797, 21.245], [2.817, 9.887, 17.884], [1.062, 3.073, 22.649], [4.556, 2.106, 18.922], [9.814, 7.023, 22.996], [2.986, 4.687, 17.416], [9.813, 5.654, 21.528], [2.812, 5.66, 21.533], [4.575, 7.275, 18.915], [6.245, 0.68, 19.346], [6.316, 4.22, 23.067], [0.989, 5.966, 17.6], [1.266, 0.59, 14.301], [6.311, 7.026, 22.995], [1.064, 1.825, 21.062], [8.062, 3.071, 22.645], [2.796, 0.692, 19.427], [9.836, 0.692, 19.349], [9.811, 9.463, 23.054], [0.971, 3.439, 17.182], [9.806, 4.66, 17.706], [9.814, 0.41, 21.538], [4.497, 8.747, 17.422], [8.061, 7.066, 21.041], [1.07, 2.107, 18.883], [2.799, 1.728, 15.533], [1.094, 6.959, 15.826], [5.917, 0.556, 14.001], [2.704, 6.221, 15.725], [8.24, 5.128, 14.607], [5.243, 2.241, 14.359], [2.774, 3.22, 18.994], [1.174, 8.497, 17.214], [7.832, 8.519, 15.067], [4.373, 0.742, 17.391], [-0.185, 1.809, 15.628], [9.753, 9.918, 15.538], [7.023, 6.162, 12.156], [0.18, 5.037, 13.082], [3.378, 3.868, 15.225], [6.317, 10.224, 15.531]]}, "run_times": ["melt and quench of 2 cells with the learned potential PET-MAD, 64 runs (160 atoms): 1,994 to 6,026 s each on 4 vCPUs (AMD EPYC, Intel Xeon).", "r²SCAN relaxation, 127 runs (160 atoms): 106 to 1,113 s each on 16 vCPUs (AMD EPYC, Intel Xeon).", "HSE06 single point, 4 runs (160 atoms): 590 to 739 s each on 16 vCPUs (AMD EPYC, Intel Xeon)."]}